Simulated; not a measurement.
{"formula": "Ni2Ge", "space_group": "Pnma", "property": "band gap", "method": {"name": "HSE06, without phonons or spin–orbit coupling", "program": "dft", "known_error": "In our tests HSE06 closed several narrow gaps, of up to 0.3 eV, and an optical one of 0.75 eV. A zero can also be false where the real crystal has a lower symmetry."}, "values": {"band_gap_eV": 0.0}, "structure": {"cell": {"a": 5.092, "b": 3.789, "c": 7.189}, "sites": [["Ni", "4c", 0.0438, 0.25, 0.2073], ["Ni", "4c", 0.1712, 0.25, 0.5606], ["Ge", "4c", 0.2123, 0.25, 0.8867]], "relaxed_in": "r²SCAN", "starting_structure": "a calculated one from the Materials Project"}, "ground_state": {"method": "r²SCAN", "program": "dft", "energy_above_hull_meV_per_atom": 3, "band_gap_eV": 0.0, "magnetic_order": "none"}, "run_times": {"this_property": ["HSE06 single point with band energies (12 atoms, 108 k-points, bands at 8 k-points): 3.5 min on 16 vCPUs (AMD EPYC)."]}}